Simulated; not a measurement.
{"film": "Ir", "face": "Ir(211)", "precursor": "Ir(hfac)(CO)2", "co_reactants": ["CH3OH"], "abbreviations": {"Hhfac": "hexafluoroacetylacetone (enol), C5H2O2F6", "hfac": "hexafluoroacetylacetonate, C5HO2F6"}, "about": "A calculated cycle of thermal atomic layer deposition (ALD), in growth on one face of the film itself, so it says nothing of nucleation on another material. Its values are calculated, and use a measurement only where they say so. The precursor and the process may never have been tried, and volatility wasn't calculated. * marks an adsorbed species, (g) a gas and (s) a solid. Formulas show which atoms are joined, and no multiple bonds.", "caveat": "In rev-vdW-DF2's tests of this slab with Cl, CO and an adatom, a finer k-mesh than the energies' moved an energy of adsorption by up to 0.008 eV (0.4%), a wider cell (where the site was the same) by 0.009 eV (0.5%), and more held layers by 0.02 eV (1.2%), where the percentages are of those energies' mean size.", "series": ["Thermal ALD on Ir(211) with CH3OH, in which the metal's precursor changes", "Thermal ALD on Ir(211) from Ir(hfac)(CO)2, in which the co-reactant changes", "Thermal ALD from Ir(hfac)(CO)2 and CH3OH, in which the film or its face changes"], "conditions": "Ir(hfac)(CO)2 at 10 Pa for 2 s, then CH3OH at 100 Pa for 10 s, each followed by 5 s in vacuum.", "method": {"slab": "The slab was cut from the crystal at rev-vdW-DF2's lattice (a = 3.859 Å), and is 8.5 Å thick, with its lowest 50% of atoms held. It has (111) terraces three atoms wide, between (100) steps.", "dft": "Plane-wave PAW DFT in our DFT code. Each adsorbed fragment and each step was calculated alone on a slab about 11 to 14 Å wide. Learned potentials proposed poses and paths, and rev-vdW-DF2 gave the structures and the adsorbates' harmonic vibrations. r²SCAN+rVV10, optB88-vdW and RPBE are single points on those. optB88-vdW is close kin to rev-vdW-DF2, so their agreement shows little. RPBE has no dispersion, and can leave a molecule unbound on those structures, which acts as a false barrier to its landing, so its kinetics means little for bulky precursors.", "network": "The steps were listed by rule: the loss of each ligand, the scissions of small fragments, chosen transfers of H and of ligands, and the ways to volatile products. A step outside that list may be faster. A metal complex or silane that any of our cycles doses is taken only in the pose in which it lands, even where a step makes it on the face. Some have a form that is lower by 0.2 to about 2 eV, so such a step can be far too slow. A larger ligand breaks down only by the one or two routes that a rough search with the learned potential PET-MAD found easiest, and takes H in one order. That choice matters: for one Ru precursor, adding other cycles' carbon fragments cut the growth 7 to 600 times, and the precursor's own deposition thousands of times.", "rates": "Harmonic transition-state theory, on the adsorbates' own modes less a saddle's lowest, with those under 50 cm⁻¹ raised to that, and ideal gases with their full entropy. There's no tunnelling, and equivalent paths count once. Diffusion and a molecule's landing in its adsorbed state are assumed to have no barrier. An atom joins or leaves a solid, with no barrier, as a bare adatom. On a flat face a lone one usually lies well above the solid, so the last ligand may leave more easily at a real step or island. A metal atom can also do so with one of the face's O, as at a kink, and in a further run with one halogen. Either can give etching, which may or may not be real. Where DFT's layers of a compound film's own elements, or of Al or Zn, gather into islands, atoms also pass straight between those and the solids, which can speed etching as well as growth, though a step's values are a lone adatom's. Other atoms first have to leave theirs.", "simulation": "Our own mean-field rate equations, with 15 sites a nm² and nothing fitted to measurements, ran from the clean face for up to 100 cycles. Residues can go on building up for thousands, so even a growth that isn't marked as still changing may later fall, or stop. By-products never return, one with a metal, Si or B but no C or H leaves no faster than its vapour pressure in that functional allows (where it isn't also a reactant, and the calculated solids and 100 Pa of O2 can make it up; RPBE's is often many powers of ten above the others', and can give false etching), and the face keeps its structure. In a cycle, residues stay on top and block the face, and a solid that their chemical potentials favour is only noted. The precursor was also run by itself, on the steps that all its cycles on this face share, and once more with its metal's carbides, nitrides, oxides and phosphides free to grow and one atomic layer of the film within reach. Any carbon of its own can also become graphite, with no barrier, in a third such run, and in no other. In those three its own O, and its N except on a nitride, are crowded as its other fragments are. No other solid has a surface of its own, so the model can miss the growth of an oxide that ends a real window. The cycles ended sooner only where they repeated exactly, or were very slow to integrate. Any others are marked as still changing if their deposit varied by over 5% plus 0.005 atoms a nm² in the last 30, unless they swing. A swing's mean can depend on the time steps. Bare foreign adatoms that are under 1e-20 a site name no solid, unless the face also holds islands of them, or bare carbon chains.", "crowding": "A fragment's binding weakens as in DFT's layers of it, or of one with the same two or more atoms other than H, and steeply beyond the densest, which a small cell can make too sharp for a large ligand. Any other, and NH3, is raised by the layer's spreading pressure times its van der Waals footprint, and if it's volatile by at most its binding. Any attraction in DFT's layers is left out, unless single atoms gather into islands. A gas with a calculated vapour pressure counts as volatile above 1e-4 Pa, a sharp switch that can itself start or stop the growth. Only this cycle's own layers lend their curves, so another cycle on this face may crowd the same fragment differently. A molecule that may lie on top of the layer takes almost no room, so one that evaporates slowly can pile up past a layer. A metal complex's saddle is raised as its reactants are, and any other by the mean of its two sides. There are no hydrogen bonds between unlike species, so NH3 and H2O are hindered too much. In 5678 of our rev-vdW-DF2 calculations of a fragment or a saddle in a layer of another, made after this rule was chosen, the mean rise was 0.52 eV, and 0.80 eV by this rule, whose mean error was 0.50 eV (77% of the rises' mean size). 40% of those layers were of O, CO, Cl or F, and 75% on pure metals. A full layer can jam, since a step's products need their whole size in it, which can give a false lack of growth. Growth can be very sensitive to those sizes: making one residue 7% smaller cut one cycle's a hundredfold, and giving fragments that differ only in H their own sizes, in place of one, moved some onsets by over 200 K, in several functionals alike. The model also assumes that H crowds only H, that bare metal atoms crowd only each other, that a co-reactant's own O, N, halogen, Si, B, Al or Zn species crowd only each other (but for O beside a halide or oxide precursor), and that all the rest crowd each other. In DFT's layers those groups do crowd each other. The assumption stands in for a real layer's defects and for reactions on top of it, so the groups' amounts can add up to more than a real face holds. One further run has a single group. Where a layer was calculated in two cells, and its lone fragment binds more strongly in the wider one than in the narrower, that gain is left out, as is any smaller repulsion."}, "checks_against_measurements": ["This model missed our pass mark against published processes (70% of each outcome right, and temperatures within 50 K, better than guessing their median and 75% in order). So did an earlier version, whose cases guided its changes. It ran at its own doses, on flat faces, and is fitted to no case, but wasn't built blind to any. Growth counted, self-limited or not, at any temperature that the paper tried, unless one foreign solid stayed favoured. The figures are rev-vdW-DF2's. Its new cases are too few for a pass. Of 6 processes that grew the metal, it grew it in 3, but all of those are just old cases with one more dose. In 6 that grew an oxide or a nitride, it grew no metal, but nothing else either. For 7 precursors, its temperatures of decomposition were a mean 219 K from the published ones (42% of the absolute temperature; +162 K with its sign), or 120 K (23%; +40 K) if their carbon can become graphite, against 85 K for guessing their median. Many of the published ones are only upper bounds, and one is disputed. On the old cases, which are no test of the changes, it grew the metal in 19 of the 24 that did (RPBE in 4, and rev-vdW-DF2 in 2 if every adsorbate crowds every other), and wrongly in 3 of the 11 that didn't. It was off by 78 K (16%; +58 K) in 18 lowest reported temperatures of growth, against 47 K for guessing, and by 267 K (50%; +255 K) in 8 of decomposition, or 126 K (24%; +37 K) with graphite, against 86 K. Temperatures outside 50 to 650 °C count as those ends, and without graphite 9 of the 15 precursors didn't decompose below 650 °C. Most of the processes that grew the metal burn the ligands of Ru, Rh or Ir, and none confirms the model's growth from a chloride, or of a silicide or an aluminide.", "Against the tabulated enthalpies of 26 whole reactions of 12 precursors (halides, carbonyls and RuO₄), for each molecule of precursor, the mean absolute error was 1.57 eV (47% of the mean size) in rev-vdW-DF2, 1.59 (47%) in r²SCAN+rVV10, 1.94 (57%) in optB88-vdW and 1.76 (52%) in RPBE. Every one was too far uphill in every method, so the methods' spread doesn't show this error. VASP repeated three of them in all but RPBE, and was a further 0.05 to 0.36 eV uphill (2% to 13% of the error). In rev-vdW-DF2, 93 differences between them of over 0.3 eV (5.1 on average) were 15% off, and 95% had the right sign. So rev-vdW-DF2 missed our pass mark (0.5 eV and 15%). For 3 that burn two precursors' ligands, the mean absolute error was 5.53 eV (8.9% of the mean size) in rev-vdW-DF2, 4.46 (7.1%) in r²SCAN+rVV10, 5.67 (9.1%) in optB88-vdW and 4.88 (7.8%) in RPBE. So rev-vdW-DF2 missed our pass mark (the same).", "Against 15 barriers of small molecules on Ru, Rh, Ir and NiAl, derived from measurements (three are those of functionals that match molecular beams, one of them RPBE), the mean absolute error was 0.41 eV (46% of the mean size) in rev-vdW-DF2, 0.50 (55%) in r²SCAN+rVV10, 0.35 (39%) in optB88-vdW and 0.16 (18%) in RPBE. On average rev-vdW-DF2 put the 7 from the gas 0.56 eV (77%) too low, the 5 splittings on the surface 0.29 eV (31%) too low and the 3 recombinations 0.28 eV (22%) too high. In rev-vdW-DF2, 29 differences between them of over 0.2 eV (0.87 on average) were 58% off, and 86% had the right sign. So rev-vdW-DF2 missed our pass mark (0.2 eV and 25%, with differences under 50% off and 85% right in sign). RPBE met it. Trends between faces are barely tested. No measured case had a halogen, a precursor or a large ligand, or was on Mo or a silicide.", "Against 9 binding energies of H, O and small molecules on Ru, Rh and Ir, derived from measurements, the mean absolute error was 0.33 eV (29% of the mean size) in rev-vdW-DF2, 0.49 (43%) in r²SCAN+rVV10, 0.33 (29%) in optB88-vdW and 0.29 (25%) in RPBE. In rev-vdW-DF2, all of them were too strong. RPBE's error is mostly that of NH₃ and two alkanes, which it binds too weakly or not at all. In rev-vdW-DF2, 7 differences between them of over 0.2 eV (0.61 on average) were 25% off, and 100% had the right sign. So rev-vdW-DF2 missed our pass mark (0.2 eV and 25%, with differences under 50% off and 85% right in sign). Trends between faces are barely tested. No measured case had a halogen, a precursor or a large ligand, or was on Mo or a compound."], "this_network": {"fragments": 59, "steps": {"with a saddle": 85, "with no saddle on their lowest proposed path": 2, "with an estimated top": 1, "dropped, since a fragment of theirs falls apart by itself": 1}, "layers": 12}, "how_steps_are_given": "Each functional's list is the reaction energy and the barrier (electronic, in eV), and log10 of the rate constant per second at 200, 300 and 400 °C. All are for the bare face, and count from reactants that lie apart, so crowding changes them. A rate is the constant times each reactant's coverage, and a landing's is for one site at its dose's pressure. The bonds and the prefactor are rev-vdW-DF2's, and the prefactor goes with the electronic barrier at 300 °C. The lists of fastest steps rank only scissions, chosen transfers and desorption, and not additions or most other reverse steps, which may be faster.", "cycle": {"simulation": "rev-vdW-DF2's at 400 °C", "outcome": "no growth of Ir, with solid C favoured", "route": "A closed route for one unit of film, which doesn't run at any useful rate. It's pieced together from the commonest steps in any of that simulation's cycles, with a preference for taking up a co-reactant and for ordinary by-products.", "net": {"reaction": "Ir(hfac)(CO)2(g) + 1/4 CH3OH(g) → Ir(s) + Hhfac(g) + 9/4 CO(g)", "electronic energy, and free energy at 200, 300 and 400 °C with each gas at 1 bar, in eV": {"rev-vdW-DF2": [1.48, -0.14, -0.44, -0.74], "r²SCAN+rVV10": [1.63, 0.01, -0.29, -0.59], "optB88-vdW": [1.57, -0.05, -0.35, -0.65], "RPBE": [1.54, -0.07, -0.38, -0.68]}, "agreement": "The functionals agree on the sign at 300 °C, where they differ by up to 0.15 eV, or 41% of its mean size.", "by_other_methods": {"about": "Enthalpy at 298 K, partly from measurement. The gases and the solid's free atoms are in each method, in Gaussians, with rev-vdW-DF2's vibrations. The atoms condense by their elements' measured enthalpies of sublimation (CRC Handbook, 2000), and a compound forms from its elements in rev-vdW-DF2. It has no spin–orbit coupling, whose lowering of a heavy atom would put deposition further downhill. No rate or simulation uses it. Against the tabulated enthalpies of 12 reductions of gaseous halides and oxides by H₂, the mean absolute error was 0.46 eV (20% of the mean size) in ωB97M-V, 0.55 (23%) in ωB97M(2) and 0.35 (15%) in CCSD(T). So ωB97M-V missed our pass mark (0.5 eV and 15%). On the 26 reactions by which the slabs' methods were checked, the mean absolute error was 0.72 eV (21% of the mean size) in ωB97M-V, 0.85 (25%) in ωB97M(2) and 0.32 (9.4%) in CCSD(T). On the 3 that burn ligands, the mean absolute error was 1.68 eV (2.7% of the mean size) in ωB97M-V, 1.68 (2.7%) in ωB97M(2) and 0.32 (2.1%) in CCSD(T) (on the 1 that gave a value). No scored case had Rh or Ir.", "enthalpy_at_25_°C_eV": {"CCSD(T)": 1.04, "ωB97M-V": 0.71, "ωB97M(2)": 1.49}}}, "doses": [{"dose": "Ir(hfac)(CO)2", "sum": "Ir(hfac)(CO)2(g) + H* → Ir(s) + Hhfac(g) + 2 CO(g)", "steps": [{"step": "Ir(hfac)(CO)2(g) → Ir(hfac)(CO)2*", "rev-vdW-DF2": [-4.2, 0.0, 3.6, 3.5, 3.5], "r²SCAN+rVV10": [-5.01, 0.0, 3.6, 3.5, 3.5], "optB88-vdW": [-4.12, 0.0, 3.6, 3.5, 3.5], "RPBE": [-1.64, 0.0, 3.6, 3.5, 3.5]}, {"step": "Ir(hfac)(CO)2* → Ir(CO)2* + hfac*", "rev-vdW-DF2": [-0.79, 0.31, 9.7, 10.3, 10.8], "r²SCAN+rVV10": [-0.79, 0.34, 9.4, 10.0, 10.5], "optB88-vdW": [-0.74, 0.26, 10.2, 10.8, 11.1], "RPBE": [-1.18, 0.08, 12.2, 12.4, 12.5], "bonds_at_the_saddle": "Ir–O 3.08 Å", "log10_prefactor": 13.0}, {"step": "hfac* + H* → Hhfac*", "rev-vdW-DF2": [0.41, 1.19, 0.4, 2.5, 4.0], "r²SCAN+rVV10": [0.41, 1.28, -0.5, 1.8, 3.4], "optB88-vdW": [0.39, 1.23, 0.1, 2.3, 3.8], "RPBE": [0.55, 1.62, -4.2, -1.2, 0.9], "bonds_at_the_saddle": "O–H 1.47 Å", "log10_prefactor": 13.0}, {"step": "Hhfac* → Hhfac(g)", "rev-vdW-DF2": [2.42, 2.42, -6.1, -1.8, 1.3], "r²SCAN+rVV10": [3.05, 3.05, -12.9, -7.3, -3.5], "optB88-vdW": [2.45, 2.45, -6.5, -2.1, 1.0], "RPBE": [0.77, 0.77, 11.4, 12.7, 13.1], "log10_prefactor": 19.5}, {"step": "Ir(CO)2* → Ir(CO)* + CO*", "rev-vdW-DF2": [-0.34, 0.08, 12.1, 12.2, 12.3], "r²SCAN+rVV10": [-0.41, 0.05, 12.3, 12.4, 12.5], "optB88-vdW": [-0.35, 0.06, 12.2, 12.3, 12.4], "RPBE": [-0.48, 0.05, 12.4, 12.5, 12.5], "bonds_at_the_saddle": "Ir–C 2.37 Å", "log10_prefactor": 12.9}, {"step": "Ir(CO)* → Ir* + CO*", "rev-vdW-DF2": [-0.03, 0.45, 8.0, 8.8, 9.3], "r²SCAN+rVV10": [-0.07, 0.46, 7.9, 8.7, 9.3], "optB88-vdW": [-0.03, 0.46, 7.8, 8.6, 9.2], "RPBE": [-0.01, 0.52, 7.1, 8.1, 8.8], "bonds_at_the_saddle": "Ir–C 2.41 Å", "log10_prefactor": 12.7}, {"step": "CO* → CO(g)", "times": "2", "rev-vdW-DF2": [2.45, 2.45, -9.7, -5.3, -2.3], "r²SCAN+rVV10": [2.71, 2.71, -12.5, -7.6, -4.2], "optB88-vdW": [2.4, 2.4, -9.1, -4.8, -1.9], "RPBE": [2.14, 2.14, -6.4, -2.6, 0.1], "log10_prefactor": 16.2}, {"step": "Ir* → Ir(s)", "reaction_energy_eV": {"rev-vdW-DF2": -0.52, "r²SCAN+rVV10": -0.51, "optB88-vdW": -0.49, "RPBE": -0.47}}]}, {"dose": "CH3OH", "sum": "1/4 CH3OH(g) → 1/4 CO(g) + H*", "steps": [{"step": "CH3OH(g) → CH3OH*", "times": "1/4", "rev-vdW-DF2": [-0.92, 0.0, 5.2, 5.1, 5.1], "r²SCAN+rVV10": [-1.11, 0.0, 5.2, 5.1, 5.1], "optB88-vdW": [-0.93, 0.0, 5.2, 5.1, 5.1], "RPBE": [-0.27, 0.0, 4.2, 3.9, 3.8]}, {"step": "CH3OH* → CH2OH* + H*", "times": "1/4", "rev-vdW-DF2": [-0.79, 0.46, 8.7, 9.3, 9.8], "r²SCAN+rVV10": [-0.92, 0.39, 9.4, 9.9, 10.3], "optB88-vdW": [-0.69, 0.56, 7.7, 8.5, 9.1], "RPBE": [-0.65, 0.56, 7.6, 8.4, 9.0], "bonds_at_the_saddle": "C–H 1.39 Å", "log10_prefactor": 13.4}, {"step": "CH2OH* → CH2* + OH*", "times": "1/4", "rev-vdW-DF2": [-0.84, 0.53, 8.6, 9.5, 10.1], "r²SCAN+rVV10": [-0.94, 0.57, 8.2, 9.2, 9.8], "optB88-vdW": [-0.85, 0.48, 9.1, 9.9, 10.5], "RPBE": [-0.87, 0.45, 9.5, 10.2, 10.7], "bonds_at_the_saddle": "C–O 2.15 Å", "log10_prefactor": 14.2}, {"step": "CH2* → CH* + H*", "times": "1/4", "rev-vdW-DF2": [-0.4, 0.49, 8.3, 9.0, 9.6], "r²SCAN+rVV10": [-0.51, 0.47, 8.5, 9.3, 9.8], "optB88-vdW": [-0.3, 0.57, 7.5, 8.4, 9.0], "RPBE": [-0.27, 0.56, 7.5, 8.4, 9.1], "bonds_at_the_saddle": "C–H 1.22 Å", "log10_prefactor": 13.4}, {"step": "CH* → C* + H*", "times": "1/4", "rev-vdW-DF2": [0.05, 0.94, 4.4, 6.0, 7.1], "r²SCAN+rVV10": [-0.08, 0.89, 4.9, 6.4, 7.4], "optB88-vdW": [0.09, 0.99, 3.9, 5.5, 6.7], "RPBE": [0.12, 0.99, 3.9, 5.5, 6.7], "bonds_at_the_saddle": "C–H 1.51 Å", "log10_prefactor": 14.2}, {"step": "OH* → H* + O*", "times": "1/4", "rev-vdW-DF2": [-0.29, 0.95, 4.5, 5.9, 7.0], "r²SCAN+rVV10": [-0.32, 0.99, 4.1, 5.6, 6.7], "optB88-vdW": [-0.26, 1.01, 3.9, 5.4, 6.5], "RPBE": [-0.27, 1.06, 3.2, 4.9, 6.1], "bonds_at_the_saddle": "O–H 1.39 Å", "log10_prefactor": 14.3}, {"step": "C* + O* → CO*", "times": "1/4", "rev-vdW-DF2": [-0.77, 1.3, -0.9, 1.5, 3.2], "r²SCAN+rVV10": [-0.7, 1.4, -1.9, 0.7, 2.5], "optB88-vdW": [-0.83, 1.34, -1.3, 1.1, 2.9], "RPBE": [-1.08, 1.45, -2.5, 0.2, 2.1], "bonds_at_the_saddle": "C–O 1.97 Å", "log10_prefactor": 13.0}, {"step": "CO* → CO(g)", "times": "1/4", "values": "as above"}]}]}, "competing_reactions": {"fastest_steps_of_each_reactant_and_ligand": {"Ir(hfac)(CO)2*": [{"step": "Ir(hfac)(CO)2* → Ir(hfac)(CO)* + CO*", "rev-vdW-DF2": [-0.77, 0.02, 12.7, 12.8, 12.8], "r²SCAN+rVV10": [-0.87, 0.01, 12.8, 12.8, 12.8], "optB88-vdW": [-0.74, 0.01, 12.8, 12.8, 12.8], "RPBE": [-0.8, 0.0, 12.9, 12.9, 12.9], "bonds_at_the_saddle": "Ir–C 2.30 Å", "log10_prefactor": 12.9}, {"step": "Ir(hfac)(CO)2* → Ir(CO)2* + hfac*", "values": "as above"}, {"step": "Ir(hfac)(CO)2* + H* → Ir(CO)2* + Hhfac*", "note": "Its top isn't a converged saddle, but is held where a learned potential's was.", "rev-vdW-DF2": [-0.38, 1.29, -0.1, 2.3, 3.9], "r²SCAN+rVV10": [-0.37, 1.4, -1.4, 1.2, 3.1], "optB88-vdW": [-0.34, 1.28, -0.1, 2.3, 4.0], "RPBE": [-0.63, 1.22, 0.6, 2.9, 4.5], "log10_prefactor": 13.6}, {"step": "Ir(hfac)(CO)2* → Ir(hfac)(CO)2(g)", "rev-vdW-DF2": [4.2, 4.2, -26.5, -18.7, -13.3], "r²SCAN+rVV10": [5.01, 5.01, -35.1, -25.8, -19.3], "optB88-vdW": [4.12, 4.12, -25.7, -18.0, -12.7], "RPBE": [1.64, 1.64, 0.7, 3.8, 5.9], "log10_prefactor": 18.2}], "CH3OH*": [{"step": "hfac* + CH3OH* → Hhfac* + CH3O*", "rev-vdW-DF2": [-0.36, 0.18, 10.9, 11.0, 11.1], "r²SCAN+rVV10": [-0.46, 0.17, 11.0, 11.1, 11.1], "optB88-vdW": [-0.36, 0.17, 10.9, 11.0, 11.1], "RPBE": [-0.14, 0.76, 4.7, 5.9, 6.7], "bonds_at_the_saddle": "O–H 1.18 Å, O–H 1.29 Å", "log10_prefactor": 12.6}, {"step": "CH3OH* → CH2OH* + H*", "values": "as above"}, {"step": "CH3OH* → CH3O* + H*", "rev-vdW-DF2": [-0.77, 0.55, 8.5, 9.2, 9.7], "r²SCAN+rVV10": [-0.87, 0.63, 7.7, 8.6, 9.2], "optB88-vdW": [-0.75, 0.57, 8.3, 9.1, 9.6], "RPBE": [-0.69, 0.58, 8.2, 9.0, 9.5], "bonds_at_the_saddle": "O–H 1.39 Å", "log10_prefactor": 14.1}, {"step": "CH3OH* → CH3OH(g)", "rev-vdW-DF2": [0.92, 0.92, 7.0, 8.6, 9.6], "r²SCAN+rVV10": [1.11, 1.11, 5.0, 6.8, 8.1], "optB88-vdW": [0.93, 0.93, 6.9, 8.4, 9.5], "RPBE": [0.27, 0.27, 13.0, 13.1, 13.1], "log10_prefactor": 16.6}], "CO*": [{"step": "CO* → CO(g)", "values": "as above"}, {"step": "CO* → C* + O*", "rev-vdW-DF2": [0.77, 2.07, -9.9, -6.1, -3.5], "r²SCAN+rVV10": [0.7, 2.1, -10.2, -6.4, -3.7], "optB88-vdW": [0.83, 2.17, -11.0, -7.0, -4.3], "RPBE": [1.08, 2.54, -14.8, -10.2, -7.0], "bonds_at_the_saddle": "C–O 1.97 Å", "log10_prefactor": 12.1}], "hfac*": [{"step": "hfac* + CH3OH* → Hhfac* + CH3O*", "values": "as above"}, {"step": "hfac* → CHC(CF3)O* + CF3CO*", "rev-vdW-DF2": [-0.48, 0.61, 7.0, 8.1, 8.9], "r²SCAN+rVV10": [-0.49, 0.65, 6.6, 7.7, 8.6], "optB88-vdW": [-0.47, 0.59, 7.2, 8.3, 9.0], "RPBE": [-0.75, 0.59, 7.1, 8.2, 9.0], "bonds_at_the_saddle": "C–C 2.08 Å", "log10_prefactor": 13.4}, {"step": "hfac* → CF3C(O)CC(CF3)O* + H*", "rev-vdW-DF2": [-0.26, 0.77, 5.7, 7.0, 7.9], "r²SCAN+rVV10": [-0.3, 0.81, 5.4, 6.7, 7.7], "optB88-vdW": [-0.25, 0.8, 5.5, 6.8, 7.7], "RPBE": [-0.39, 0.68, 6.7, 7.8, 8.6], "bonds_at_the_saddle": "C–H 1.44 Å", "log10_prefactor": 13.8}]}, "the_precursor_alone": {"about": "One dose and purge of the precursor on the clean face at 400 °C, in rev-vdW-DF2's simulation.", "gases_given_off_less_taken_up_per_nm2": {"CO(g)": 12, "Ir(hfac)(CO)2(g)": -4.1, "CF3CHO(g)": 3.6, "HF(g)": 0.49, "CF2CO(g)": 0.21}, "left_on_each_nm2": {"CF*": 4.2, "CF2*": 4.2, "F*": 0.17}, "one_of_its_routes": "Ir(hfac)(CO)2(g) → Ir(s) + CF3CHO(g) + 3 CO(g) + CF2* + CF*", "steps": [{"step": "Ir(hfac)(CO)2(g) → Ir(hfac)(CO)2*", "values": "as above"}, {"step": "Ir(hfac)(CO)2* → Ir(hfac)(CO)* + CO*", "values": "as above"}, {"step": "Ir(hfac)(CO)* → Ir(CO)* + hfac*", "note": "Its lowest proposed path had no saddle. Any further barrier is the height of a pose on that path over the lowest one.", "rev-vdW-DF2": [-0.36, 0.26, 11.0, 11.6, 12.0], "r²SCAN+rVV10": [-0.33, 0.28, 10.8, 11.4, 11.9], "optB88-vdW": [-0.35, 0.17, 11.9, 12.4, 12.7], "RPBE": [-0.86, 0.0, 13.0, 13.1, 13.1], "log10_prefactor": 13.9}, {"step": "hfac* → CHC(CF3)O* + CF3CO*", "values": "as above"}, {"step": "CHC(CF3)O* → CF3CO* + CH*", "rev-vdW-DF2": [-0.52, 0.89, 4.3, 5.9, 7.0], "r²SCAN+rVV10": [-0.63, 0.89, 4.3, 5.8, 6.9], "optB88-vdW": [-0.47, 0.96, 3.5, 5.2, 6.4], "RPBE": [-0.51, 1.02, 2.9, 4.7, 5.9], "bonds_at_the_saddle": "C–C 1.81 Å", "log10_prefactor": 13.7}, {"step": "CF3CO* → CF2CO* + F*", "rev-vdW-DF2": [-0.2, 1.14, 1.5, 3.5, 5.0], "r²SCAN+rVV10": [-0.41, 1.23, 0.5, 2.8, 4.3], "optB88-vdW": [-0.12, 1.12, 1.7, 3.7, 5.2], "RPBE": [0.47, 1.28, 0.0, 2.3, 3.9], "bonds_at_the_saddle": "C–F 2.07 Å", "log10_prefactor": 13.6}, {"step": "CF2CO* → CF2* + CO*", "rev-vdW-DF2": [-1.67, 0.18, 13.0, 13.1, 13.1], "r²SCAN+rVV10": [-1.66, 0.35, 11.3, 11.9, 12.4], "optB88-vdW": [-1.76, 0.07, 13.0, 13.1, 13.1], "RPBE": [-2.33, 0.0, 13.0, 13.1, 13.1], "bonds_at_the_saddle": "C–C 1.80 Å", "log10_prefactor": 14.6}, {"step": "Ir(CO)* → Ir* + CO*", "values": "as above"}, {"step": "CO* → CO(g)", "times": "3", "values": "as above"}, {"step": "CH* → C* + H*", "values": "as above"}, {"step": "CF3CO* + H* → CF3CHO*", "rev-vdW-DF2": [0.56, 0.82, 4.2, 5.7, 6.8], "r²SCAN+rVV10": [0.65, 0.85, 3.8, 5.4, 6.5], "optB88-vdW": [0.49, 0.82, 4.1, 5.6, 6.7], "RPBE": [0.64, 0.9, 3.2, 4.9, 6.1], "bonds_at_the_saddle": "C–H 1.44 Å", "log10_prefactor": 12.9}, {"step": "CF3CHO* → CF3CHO(g)", "rev-vdW-DF2": [1.89, 1.89, -1.5, 1.9, 4.2], "r²SCAN+rVV10": [2.22, 2.22, -5.0, -1.0, 1.7], "optB88-vdW": [1.92, 1.92, -1.7, 1.7, 4.0], "RPBE": [1.03, 1.03, 7.7, 9.5, 10.7], "log10_prefactor": 18.5}, {"step": "C* + F* → CF*", "rev-vdW-DF2": [0.16, 1.2, 0.4, 2.6, 4.1], "r²SCAN+rVV10": [0.34, 1.38, -1.5, 1.0, 2.8], "optB88-vdW": [0.21, 1.28, -0.4, 1.9, 3.6], "RPBE": [0.08, 1.3, -0.7, 1.7, 3.4], "bonds_at_the_saddle": "C–F 1.88 Å", "log10_prefactor": 13.1}, {"step": "Ir* → Ir(s)", "values": "as above"}]}, "by_thermodynamics": {"about": "Each reactant's most favourable overall reaction by itself or with the film, whatever its rate, among the calculated solids and this network's gases, by rev-vdW-DF2's free energy at 300 °C.", "Ir(hfac)(CO)2": {"reaction": "Ir(hfac)(CO)2(g) → 5/6 IrF6(s) + 1/6 Ir(s) + 5 C(s) + 2 CO2(g) + HF(g)", "electronic energy, and free energy at 200, 300 and 400 °C with each gas at 1 bar, in eV": {"rev-vdW-DF2": [-0.59, -1.8, -2.03, -2.26], "r²SCAN+rVV10": [-0.62, -1.82, -2.05, -2.28], "optB88-vdW": [-0.9, -2.1, -2.33, -2.56], "RPBE": [0.02, -1.19, -1.42, -1.65]}, "agreement": "The functionals agree on the sign at 300 °C, where they differ by up to 0.91 eV, or 46% of its mean size."}, "CH3OH": {"reaction": "CH3OH(g) → 1/4 CO2(g) + 3/4 CH4(g) + 1/2 H2O(g)", "electronic energy, and free energy at 200, 300 and 400 °C with each gas at 1 bar, in eV": {"rev-vdW-DF2": [-0.68, -0.99, -1.04, -1.09], "r²SCAN+rVV10": [-0.7, -1.01, -1.06, -1.11], "optB88-vdW": [-0.68, -0.99, -1.04, -1.1], "RPBE": [-0.78, -1.09, -1.15, -1.2]}, "agreement": "The functionals agree on the sign at 300 °C, where they differ by up to 0.11 eV, or 10% of its mean size."}}, "decomposition_in_the_gas": {"method": "Single points in Gaussian bases in our DFT code, on PBE0-D3(BJ) structures, for the single steps that a search with the learned potential OrbMol-v2 found likeliest. Saddles have transition-state theory's rates, and bonds that break without one a ceiling, from rejoining at every collision. The rates are for 10 Pa of the vapour in 100 Pa of N2, and are forward ones alone, so less is lost where the products rejoin. Surfaces, chains and routes of several steps aren't counted, and can be far faster. Against 5 measured rates of silanes' and aluminium alkyls' eliminations at high pressure, the rates were off by a mean factor of 18.1 in ωB97M-V, 19.8 in PBE0-D3(BJ) and 86.0 in r²SCAN-D4. As free-energy barriers, in ωB97M-V, 8 differences between them of over 0.2 eV (0.68 on average) were 29% off, and 100% had the right sign. So ωB97M-V missed our pass mark (tenfold, with differences under 50% off and 85% right in sign). No transition metal's rate was checked, nor the slowing at low pressure. These rates aren't in the simulation.", "Ir(hfac)(CO)2": {"fastest_at_400_°C": "Ir(hfac)(CO)2 → Ir(hfac)(CO) + CO", "log10 of a ceiling on the calculated channels' forward rate per second at 200, 300 and 400 °C": {"ωB97M-V": [-11.9, -6.6, -2.9], "PBE0-D3(BJ)": [-14.6, -9.0, -4.9], "r²SCAN-D4": [-12.3, -7.7, -4.5], "ωB97M(2)": [-13.8, -8.2, -4.3], "CCSD(T)": [-13.0, -7.5, -3.6]}}, "CH3OH": {"fastest_at_400_°C": "CH3OH → CH3 + OH", "log10 of a ceiling on the calculated channels' forward rate per second at 200, 300 and 400 °C": {"ωB97M-V": [-27.2, -20.1, -15.0], "PBE0-D3(BJ)": [-26.3, -19.3, -14.4], "r²SCAN-D4": [-24.5, -17.9, -13.2], "ωB97M(2)": [-27.5, -20.3, -15.2], "CCSD(T)": [-26.8, -19.7, -14.8]}}}}, "simulated_growth": {"about": "Simulated every 25 °C. Growth is the metal's atoms a nm² in the last cycle, and counts from 0.15. It's unlimited, as in chemical vapour deposition, if it's over 30 or if a dose of the precursor by itself still deposits over a quarter as much after 200 to 1,900 s of it, on the shared steps, which lack any traps or routes that this cycle's add. That deposit may then still be changing, by tenfold or more. What one reactant deposits otherwise is named at about that share, and etching is a net loss of the metal. Such rates assume an endless supply of gas. Self-limited growth needn't be saturated, since the cycle may clear the residues that stop a reactant by itself. A window is where growth is self-limited, the metal's share of the deposit is within 9 at.% of the film's, the precursor doesn't go on depositing with its residues, and no foreign solid is named. One is named only if it's favoured at the end of every dose (in unlimited growth, of the precursor's), among the elements and the incomplete set of compounds, nearly all binary, that were calculated. The face also has to hold over one atom a nm² of each of its foreign elements, even if only in whole ligands, so a solid may be favoured within a window too. Of several, the one that gains most for each of its atoms is named, though another may be more stable. All four functionals put every checked deposition from a halide, a carbonyl or RuO4 too far uphill, by about half of its enthalpy's mean size, so a lack of growth, or etching, may be false even where they agree.", "doubt": "In the model all sites are alike, and each fragment and top has the best place that was found, so on this face every site can act as the step's edge, and the terraces have no paths of their own. As the precursor lands, a ligand already lets go of much of its hold on the metal, so its binding includes that, and its first barriers aren't those of the whole molecule. Whether a search finds such a form is partly chance, and can make similar precursors' binding differ by over 2 eV. The precursor's carbon has no sink in the model's main runs, so any that stays shuts the face, and limits the growth by assumption. A lack of deposition by the precursor alone, or a window's upper end, is therefore no sign that it's stable. In the other limit, if its carbon can also become graphite with no barrier, which may be too easy, the precursor alone still stops up to 650 °C in rev-vdW-DF2. Other residues, or fragments that don't reach bare C, can still shut the face, so that is no sign of stability either.", "rev-vdW-DF2": {"outcomes": {"50 to 650 °C": "no growth of Ir, with solid C favoured"}, "°C": [100, 150, 200, 250, 300, 350, 400], "Ir in a cycle": [0, 0, 0, 0, 0, 0, 0.0059], "Ir from the precursor alone, with no sink for its carbon": [0, 0, 0, 0, 0, 0, 0], "Ir from the precursor alone, if its residues can form solids, and its carbon graphite, with no barrier": [0, 0, 0, 0, 0, 0, 0], "still_changing_in_the_last_cycle": "325 °C", "earlier_cycles_that_did_grow_where_the_last_doesn't,_if_ten_or_more": {"225 °C": 15}, "C left in broken ligands by its first dose": [8.4, 11, 11, 11, 12, 10, 8.4], "at_400_°C_where_the_cycles_give_no_growth": {"left_on_each_nm2": {"C2*": 5.5}, "most_limiting_step": "CH3OH* → CH2OH* + H*, in the dose and purge of CH3OH. Its barrier on the bare face is 0.46 eV. Made ten times faster both ways, it raises the growth a few cycles later from 0.0059 to 0.016, the most of 28 tried that pile up no residue. Over the last 20 of 200 more cycles the mean growth is 0.016 with that haste, and 0.0059 without."}}, "r²SCAN+rVV10": {"outcomes": {"50 to 525 °C": "no growth of Ir, with solid C favoured", "550 to 650 °C": "self-limited growth, with solid C favoured"}, "°C": [100, 150, 200, 250, 300, 350, 400], "Ir in a cycle": [0, 0, 0.0092, 0.0054, 0, 0.013, 0.038], "Ir from the precursor alone, with no sink for its carbon": [0, 0, 0.023, 0, 0, 0, 0], "Ir from the precursor alone, if its residues can form solids, and its carbon graphite, with no barrier": [0, 0, 0.015, 0, 0, 0, 0], "still_changing_in_the_last_cycle": "225 °C", "earlier_cycles_that_did_grow_where_the_last_doesn't,_if_ten_or_more": {"225 °C": 10, "250 °C": 16}, "C left in broken ligands by its first dose": [8.4, 8.8, 12, 11, 12, 12, 10], "at_400_°C_where_the_cycles_give_no_growth": {"left_on_each_nm2": {"C2*": 5.5, "CF*": 0.38}, "most_limiting_step": "CH3OH* → CH2OH* + H*, in the dose and purge of CH3OH. Its barrier on the bare face is 0.39 eV. Made ten times faster both ways, it raises the growth a few cycles later from 0.038 to 0.19, the most of 31 tried that pile up no residue. Over the last 20 of 200 more cycles the mean growth is 0.19 with that haste, and 0.038 without."}}, "optB88-vdW": {"outcomes": {"50 to 650 °C": "no growth of Ir, with solid C favoured"}, "°C": [100, 150, 200, 250, 300, 350, 400], "Ir in a cycle": [0, 0, 0, 0, 0, 0.082, 0.023], "Ir from the precursor alone, with no sink for its carbon": [0, 0, 0, 0, 0, 0, 0], "Ir from the precursor alone, if its residues can form solids, and its carbon graphite, with no barrier": [0, 0, 0, 0, 0, 0, 0], "still_changing_in_the_last_cycle": "350 °C", "C left in broken ligands by its first dose": [8.4, 12, 11, 10, 10, 8.2, 8.3], "at_400_°C_where_the_cycles_give_no_growth": {"left_on_each_nm2": {"C2*": 5.2, "CF*": 0.62}, "most_limiting_step": "None was confirmed. Making Ir(hfac)(CO)2* → Ir(CO)2* + hfac* ten times faster both ways raises the growth a few cycles later from 0.023 to 0.04, the most of 30 tried that pile up no residue, but that gain fades. Over the last 20 of 200 more cycles the mean growth is 0.034 with that haste, and 0.023 without. No other step was followed so long."}}, "RPBE": {"outcomes": {"50 to 650 °C": "no growth of Ir, with solid C favoured"}, "°C": [100, 150, 200, 250, 300, 350, 400], "Ir in a cycle": [0, 0, 0, 0, 0, 0, 0], "Ir from the precursor alone, with no sink for its carbon": [0, 0.023, 0, 0, 0, 0, 0], "Ir from the precursor alone, if its residues can form solids, and its carbon graphite, with no barrier": [0, 0.011, 0, 0, 0, 0, 0], "C left in broken ligands by its first dose": [7.0, 11, 8.8, 10, 8.4, 6.4, 6.4], "at_400_°C_where_the_cycles_give_no_growth": {"left_on_each_nm2": {"CF*": 4.5, "CF2*": 2.6, "F*": 1.4}, "most_limiting_step": "The face is still slowly filling with C and F, of which the doses remove less than they bring."}}, "rev-vdW-DF2, if every adsorbate crowds every other": {"50 to 650 °C": "no growth of Ir, with solid C favoured"}}, "one_simulated_cycle": {"about": "Cycle 100 of rev-vdW-DF2's simulation at 400 °C, on each nm². Only the largest amounts are given.", "doses": [{"dose": "Ir(hfac)(CO)2", "gases_given_off_less_taken_up": {"CO(g)": 0.012, "CF3CHO(g)": 0.0061, "Ir(hfac)(CO)2(g)": -0.0059}, "left_after_its_purge": {"C2*": 5.5}}, {"dose": "CH3OH", "gases_given_off_less_taken_up": {"H2(g)": 0.15, "CH3OH(g)": -0.1, "CO(g)": 0.058, "HCHO(g)": 0.046, "CF3CHO(g)": 0.0053}, "left_after_its_purge": {"C2*": 5.5}}]}, "simulated_window_up_to_400_°C": {"rev-vdW-DF2": "none", "r²SCAN+rVV10": "none", "optB88-vdW": "none", "RPBE": "none", "agreement": "No functional has one.", "rev-vdW-DF2, if every adsorbate crowds every other": "none"}}